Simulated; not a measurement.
{"formula": "La2Hf2O7", "space_group": "Cmc2_1", "property": "Seebeck coefficient against doping and temperature", "of": {"carriers": "electrons"}, "method": {"name": "Boltzmann equation at a constant relaxation time, on HSE06's bands with spin–orbit coupling, as our own script fitted them to its levels and r²SCAN's", "program": "The DFT code and BoltzTraP2 26.3.1", "known_error": "In our only tests with gaps over 1 eV in r²SCAN, on three oxides and TiCoSb, whose gaps reach 2.2 eV, it fell short of all 14 measured coefficients, typically by a third. Our checks add no k-points between the lines that a note describes, so a value can occasionally be off by several times what they show, above all where many bands cross near an edge, as in a supercell."}, "notes": ["Each mass is that of one parabolic band with as many electrons and the same conductivity or Seebeck coefficient.", "While one sign of carrier conducts, the coefficient depends on how the relaxation time changes with energy, and not on its length. The second set of values has scattering in proportion to the density of states, which in doped crystals missed measurements by more, nearly always falling short, and sometimes had the wrong sign.", "The highest power factor is sought among the dopings of 10¹⁷ to 10²¹ per cm³ that give the coefficient the carriers' own sign, and leave the Fermi level within 0.5 eV of the gap.", "Doping only moves the Fermi level in the static crystal's bands, which is crude at 10²¹ per cm³. Phonon drag and polarons are left out, and whether the crystal can be so doped or so heated isn't calculated.", "The remaining notes are on the crystal's structure and ground state.", "The gap in r²SCAN is typically 20 to 30% too narrow, by our tests."], "caution": "Some of these results are doubtful; see the notes after them.", "values": {"net_doping_per_cm3": [1e+18, 1e+19, 1e+20, 1e+21], "seebeck_coefficient_microvolt_per_K": {"300 K": [-553, -356, -167, -27], "600 K": [-624, -425, -229, -54], "900 K": [-662, -464, -266, -86]}, "seebeck_coefficient_with_scattering_by_density_of_states_microvolt_per_K": {"300 K": [-518, -322, -150, -23], "600 K": [-609, -412, -220, -33], "900 K": [-646, -448, -250, -46]}, "seebeck_coefficient_by_axis_microvolt_per_K": {"a": {"300 K": [-558, -360, -169, -26], "600 K": [-624, -426, -229, -54], "900 K": [-661, -462, -265, -83]}, "b": {"300 K": [-467, -268, -61, null], "600 K": [-520, -321, -119, null], "900 K": [-583, -385, -196, null]}, "c": {"300 K": [-568, -370, -182, -29], "600 K": [-640, -442, -245, -54], "900 K": [-675, -477, -279, -88]}}, "conductivity_over_relaxation_time_1e18_per_ohm_m_s": {"300 K": [0.021, 0.21, 2.0, 17], "600 K": [0.019, 0.19, 1.8, 16], "900 K": [0.018, 0.18, 1.8, 15]}, "conductivity_over_relaxation_time_by_axis_1e18_per_ohm_m_s": {"a": {"300 K": [0.048, 0.48, 4.7, 39], "600 K": [0.045, 0.45, 4.4, 38], "900 K": [0.042, 0.42, 4.1, 35]}, "b": {"300 K": [0.0042, 0.04, 0.24, null], "600 K": [0.0018, 0.017, 0.13, null], "900 K": [0.0011, 0.01, 0.086, null]}, "c": {"300 K": [0.0096, 0.096, 0.97, 11], "600 K": [0.01, 0.1, 1.0, 11], "900 K": [0.01, 0.1, 1.0, 9.7]}}, "fermi_level_above_the_conduction_band_bottom_eV": {"300 K": [-0.1, -0.04, 0.03, 0.26], "600 K": [-0.26, -0.14, -0.01, 0.25], "900 K": [-0.43, -0.25, -0.06, 0.23]}, "conductivity_mass_in_electron_masses": {"300 K": [1.4, 1.4, 1.4, 1.7], "600 K": [1.5, 1.5, 1.5, 1.7], "900 K": [1.6, 1.6, 1.6, 1.9]}, "seebeck_mass_in_electron_masses": {"300 K": [1.6, 1.6, 1.5, 0.88], "600 K": [1.4, 1.4, 1.3, 0.92], "900 K": [1.2, 1.2, 1.2, 1.0]}, "highest_power_factor_over_relaxation_time_1e10_W_per_m_K2_s": {"300 K": 5.5, "600 K": 11, "900 K": 15}, "doping_at_that_power_factor_per_cm3": {"300 K": 1e+20, "600 K": 2e+20, "900 K": 3e+20}, "seebeck_coefficient_at_that_power_factor_microvolt_per_K": {"300 K": -161, "600 K": -169, "900 K": -170}, "gap_of_these_bands_eV": 5.62}, "structure": {"cell": {"a": 4.076, "b": 27.328, "c": 5.754}, "sites": [["La", "4a", 0, 0.0572, 0], ["La", "4a", 0, 0.215, 0.4316], ["Hf", "4a", 0, 0.3418, 0.4513], ["Hf", "4a", 0, 0.446, 0.9676], ["O", "4a", 0, 0.0426, 0.4453], ["O", "4a", 0, 0.1495, 0.9508], ["O", "4a", 0, 0.2842, 0.6791], ["O", "4a", 0, 0.2911, 0.1886], ["O", "4a", 0, 0.39, 0.7403], ["O", "4a", 0, 0.4104, 0.2729], ["O", "4a", 0, 0.4866, 0.6432]], "relaxed_in": "r²SCAN", "starting_structure": "a guess, made by putting other elements into another crystal's structure, and relaxing or resizing it with learned potentials"}, "ground_state": {"method": "r²SCAN", "program": "dft", "energy_above_hull_meV_per_atom": 64, "magnetic_order": "none"}, "notes_on_the_results": {"notes": ["The bands are r²SCAN's, corrected by a fit to HSE06's own levels at 48 k-points. Near the edges the fit misses a point that is left out of it by about 12 meV, on average.", "The bands have a gap of 5.62 eV, against a gap of 4.49 eV in r²SCAN with spin–orbit coupling. HSE06 places f bands only roughly, so these results would be unreliable if the narrow f bands of La lay near a band edge, which this calculation doesn't tell.", "The sums count the calculated bands' states within 1.2 eV of the band edges, with BoltzTraP2's limit on the Fermi function's argument (fd._FD_XMAX) set to 60. For the second set, our script finds the mean squared velocity at each energy in bins of 0.005 meV, on up to eight randomly shifted k-meshes.", "BoltzTraP2 interpolated the bands from 245 k-points that symmetry leaves distinct, and misses further points near the edges by about 1 meV. The crystal's lattice planes lie up to 13.7 Å apart, so each k-point near a band edge was put on a line of 12 across the zone, at right angles to those planes. As a check, the sums were repeated with lines of half as many, and with a Fourier series that is smoother from one line to the next, each time with other random shifts. That changes the given tables of Seebeck coefficients and conductivities by 3% or less, with a coefficient's size taken as at least 86 μV/K and at most 500. The values along an axis are null wherever it conducts under 2% as well as the best, since the fit's errors of a few meV can exceed the bands' own dispersion along it.", "The values without an axis are for grains of all orientations side by side. It can conduct under 5% as well along b as it does at best, so the coefficient there is of little use.", "The remaining notes are on the crystal's structure and ground state.", "The crystal lies 64 meV per atom above another structure of this formula, one from the Materials Project in space group Fd-3m."]}, "run_times": {"this_property": ["r²SCAN+SOC single point with band energies, 4 runs (22 atoms, 40 k-points): from 39 s (bands at 6 k-points) to 3.6 min (bands at 40 k-points) on 16 vCPUs (Intel Xeon), summing to 7.0 min.", "Gaussian-process model of a hybrid's correction to the bands, 4 runs: 2 to 4 s each on 4 vCPUs (AMD EPYC), summing to 11 s.", "HSE06+SOC single point with band energies, 7 runs (22 atoms, 15 k-points, bands at 6 k-points, light settings): 94 s to 4.9 min each on 32 vCPUs, summing to 21 min.", "r²SCAN+SOC single point with band energies, 3 runs (22 atoms, 40 k-points): from 96 s (bands at 52 k-points) to 3.1 min (bands at 51 k-points) on 16 vCPUs (Intel Xeon), summing to 7.8 min.", "BoltzTraP2, band interpolation and Boltzmann transport, 3 runs (22 atoms, 58 bands): from 49 s to 56 s (both of those: 245 irreducible k-points) on 4 vCPUs (Intel Xeon), summing to 2.6 min.", "Together these used 15 vCPU-hours."]}}